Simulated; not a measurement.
{"formula": "WPt3", "space_group": "Pmmn", "property": "orbital make-up of the electronic states", "method": {"name": "r²SCAN, with Löwdin's projections of the states", "program": "our DFT code", "known_error": "In our tests on 61 crystals, our DFT code and VASP agreed within 0.05 eV on a centre and 1 point on a share nine times in ten, but another choice of orbitals often changes a share by 10 to 60% of itself, and typically moves a centre by 0.1 eV, or by 0.3 for an early metal's d and 0.7 for a metal's p."}, "notes": ["Our DFT code projects the states on free atoms' orbitals, made orthogonal by Löwdin's method, and our own script averages over energy, so counts and shares are approximate.", "A shell's centre is the mean energy of the middle 80% of its filled states, over all its element's atoms, and its marks are the means around their 10% and 90% points. Its count includes its share of the bonds, so a formally empty shell has one too.", "Energies are from the Fermi level, and states are counted down to −12 eV, or −17 for W 5d. A shell may have gaps between its marks, so its centre is a mean and needn't be a level. Weight in a distant band can pull a mark far out, and the centre too.", "Densities of states are of both spins, and are converged to about 5%, except beside narrow peaks and in dips. Those at the Fermi level are averaged over about 0.1 eV, so beside a steep edge they take in its tail.", "The rest of the states lies in shells that aren't named, such as most elements' outer s, or in no orbital, as between the atoms. Most metals' empty p shells aren't projected on, so their neighbours' counts and shares take in part of that weight.", "These states are calculated without spin–orbit coupling, which would split Pt 5d and W 5d."], "caution": "The crystal's structure or ground state is in some doubt; see the notes after the results.", "structure": {"origin_choice": 2, "cell": {"a": 4.574, "b": 5.488, "c": 4.85}, "sites": [["W", "2a", 0.25, 0.25, 0.1619], ["Pt", "2b", 0.25, 0.75, 0.1451], ["Pt", "4e", 0.25, 0.5007, 0.6617]], "relaxed_in": "r²SCAN", "starting_structure": "a calculated one from the Alexandria database"}, "values": {"filled_shells": {"W 5d": {"electrons_per_atom": 4.8, "centre_eV": -3.73, "lower_mark_eV": -7.0, "upper_mark_eV": -0.7}, "Pt 5d": {"electrons_per_atom": 8.9, "centre_eV": -4.17, "lower_mark_eV": -6.8, "upper_mark_eV": -1.4}}, "states_at_the_fermi_level_per_eV_per_atom": 0.6, "mean_states_per_eV_per_atom_in_ranges_from_the_fermi_level": {"−1.5 to 0 eV": 0.73, "−0.3 to 0 eV": 0.5, "0 to 0.3 eV": 0.58, "0 to 1.5 eV": 0.83}, "shares_at_the_fermi_level_percent": {"Pt 5d": 47, "W 5d": 42, "the rest": 11}, "states_at_the_fermi_level_per_eV_per_atom_of_its_element": {"W 5d": 1.01, "Pt 5d": 0.37}}, "ground_state": {"method": "r²SCAN", "program": "our DFT code", "energy_above_hull_meV_per_atom": 15, "magnetic_order": "none"}, "notes_on_the_results": {"notes": ["Within 1.5 eV of the Fermi level the density of states, per eV and atom and averaged over about 0.1 eV, is highest (1.36) at +1.40 eV. Within 1.5 eV of the Fermi level it is lowest (0.41) at −0.30 eV.", "The remaining notes are on the crystal's structure and ground state.", "Learned potentials relaxed some other structures of this formula and put them higher, and DFT didn't calculate them, so one may still be lower."]}, "run_times": {"this_property": ["Our DFT code, r²SCAN single point with density of states (8 atoms, 448 k-points, 2,352-point k-mesh for the density of states): 27 s on 16 vCPUs (AMD EPYC)."]}}